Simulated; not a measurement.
{"formula": "Sr13Mg2", "space_group": "P-1", "property": "magnetic moments under pressure", "method": {"name": "r²SCAN, from cells of slightly less and more volume with the shape and atoms relaxed, at 0 K", "program": "dft", "known_error": "In our tests of r²SCAN on three strongly magnetic metals, the net moment's fall with pressure was within 12% of the measured one in two of them, but three times too small in YFe₂, and in 29 crystals whose d ln m/d ln V was 1 or more, another meta-GGA found no magnetic order in half, and typically differed by a factor of two in the rest."}, "caution": "The crystal's structure or ground state is in some doubt; see the notes after the results.", "values": {"log_moment_slope_with_log_volume": 0.02, "hydrostatic_bulk_modulus_GPa": 13.0}, "structure": {"cell": {"a": 7.554, "b": 9.936, "c": 11.344, "alpha": 69.35, "beta": 77.67, "gamma": 81.54}, "sites": [["Sr", "1a", 0, 0, 0], ["Sr", "2i", 0.0378, 0.4183, 0.7027], ["Sr", "2i", 0.2141, 0.1759, 0.2357], ["Sr", "2i", 0.2572, 0.5992, 0.937], ["Sr", "2i", 0.2723, 1.0016, 0.6391], ["Sr", "2i", 0.4426, 0.3844, 0.411], ["Sr", "2i", 0.4769, 0.7973, 0.1576], ["Mg", "2i", 0.1402, 0.7781, 0.4653]], "relaxed_in": "r²SCAN", "starting_structure": "a calculated one from the Alexandria database"}, "ground_state": {"method": "r²SCAN", "program": "dft", "energy_above_hull_meV_per_atom": 30, "magnetic_order": "ferromagnetic", "kind_of_order_is_decided_in_this_method": false}, "notes_on_the_results": {"notes": ["With 2% less and more volume (steps of 0.02 in ln V), and the shape and atoms relaxed, in the same magnetic order, the pressure changes by +0.27 and −0.25 GPa, which is a bulk modulus of 13.0 GPa. Each 1% of volume changes a by 0.33%, b by 0.32% and c by 0.34%, and the angles too.", "The integral of the spin density's size, which is 0.47 μB per atom, changes by −0.06% when squeezed and by +0.03% when stretched, so d ln m/d ln V is 0.02. The net moment changes by +0.023 and −0.027 μB per formula unit.", "The remaining notes are on the crystal's structure and ground state.", "The magnetic order is undecided, since a rougher run with opposed spins, which are slight within the atomic spheres, ended near or below parallel spins and wasn't followed up. DFT often gives a metal weak moments that the real one lacks, so this one's may not be real.", "A distortion to a lower symmetry shifts atoms by up to 0.02 Å, which is averaged out in the structure that is given."]}, "run_times": {"this_property": ["r²SCAN relaxation in a fixed cell, 9 runs (15 atoms, 120 k-points, spin-polarised): from 4.7 min (1 step) to 24 min (3 steps) on 16 vCPUs, summing to 2.6 h."]}}